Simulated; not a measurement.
{"formula": "TaCrCo", "space_group": "Imma", "property": "electric field gradients and quadrupole couplings", "method": {"name": "r²SCAN", "program": "dft", "known_error": "In our tests on 74 crystals, none a known magnet or with a U, 83 quadrupole couplings lay typically 10% from the measured ones, but small ones can be far off, and in four salts with nearly degenerate d orbitals Fe's Mössbauer splittings were mostly 1.6 to 3 times too large."}, "notes": ["The gradients are for atoms at rest. Vzz is the tensor's principal value of largest size. A coupling is the size of eQVzz/h, for the isotope's tabulated quadrupole moment Q (Stone, IAEA, INDC(NDS)-0833, 2021).", "Spin–orbit coupling is left out, which can move the gradients at and beside Ta. In our tests it moved some heavy elements' by next to nothing, and Bi's in Bi₂Se₃ by over half.", "The gradients are those of the magnetic state, whose order, uneven filling of the orbitals or slight distortion can give a site a gradient or an asymmetry that the structure's symmetry forbids. Where it makes a site's atoms differ, the largest is given. An NQR line leaves out the hyperfine field of that order, which would split it.", "The remaining notes are on the crystal's structure and ground state.", "r²SCAN puts the magnetic metals Cr, Fe and Co too low in energy beside many of their compounds, so one that has been made can seem unstable, most of all where that element is among its competing phases.", "r²SCAN can give a metal moments that are too large, or that the real one lacks, and can choose the wrong order."], "caution": "Some of these results are doubtful; see the notes after them.", "structure": {"cell": {"a": 4.67, "b": 4.939, "c": 6.898}, "sites": [["Ta", "4e", 0, 0.25, 0.6205], ["Cr", "4c", 0.25, 0.25, 0.25], ["Co", "4a", 0, 0, 0]], "relaxed_in": "r²SCAN", "starting_structure": "a calculated one from the Alexandria database"}, "values": {"sites": {"Ta": {"Vzz_1e21_V_per_m2": -2.99, "asymmetry": 0.18, "isotope": "181Ta", "quadrupole_coupling_size_MHz": 229, "highest_NQR_line_MHz": 49.0}, "Cr": {"Vzz_1e21_V_per_m2": -1.77, "asymmetry": 0.68, "isotope": "53Cr", "quadrupole_coupling_size_MHz": 6.4, "highest_NQR_line_MHz": 3.44}, "Co": {"Vzz_1e21_V_per_m2": 3.13, "asymmetry": 0.88, "Vzz_axis": "at 81° to its shortest bond (to Cr)", "isotope": "59Co", "quadrupole_coupling_size_MHz": 31.7, "highest_NQR_line_MHz": 6.24}}}, "ground_state": {"method": "r²SCAN", "program": "dft", "energy_above_hull_meV_per_atom": 116, "magnetic_order": "antiferromagnetic"}, "notes_on_the_results": {"notes": ["By Löwdin's projections, Co's d orbitals hold 7.75 electrons, and dxy + dx²−y² − (dxz + dyz)/2 − dz² is +0.06, with z along the axis of Vzz. These counts move charge from anions to cations, so they compare only between sites with like neighbours, and to about 0.03 electron. A positive imbalance makes Vzz more positive, but uneven p orbitals, which aren't counted, often outweigh it.", "At Ta and Cr, a coarser mesh of k-points may change the gradient by up to a quarter, or by 0.04 × 10²¹ V/m² where it is small.", "Where the asymmetry is near 1, Vzz's sign and axis say little."]}, "run_times": {"this_property": ["r²SCAN single point with electric field gradients, 2 runs (6 atoms, spin-polarised): 2.6 min (2,366 k-points) and 5.4 min (5,202 k-points) on 16 vCPUs (AMD EPYC).", "r²SCAN single point (6 atoms, 1,100 k-points, spin-polarised): 85 s on 16 vCPUs (AMD EPYC).", "Together these used 2.5 vCPU-hours."]}}